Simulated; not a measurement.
{"formula": "CaAu2F8", "space_group": "P4/mcc", "property": "large polarons", "method": {"name": "r²SCAN, by Fröhlich's model and Feynman's solution of it, from the band masses, the Born charges and the vibrations at Γ", "program": "dft", "known_error": "In our tests on six simple semiconductors and halides, the electrons' coupling lay within 20% of the value that follows from measurements in five (listed by Devreese, arXiv:cond-mat/0004497) and was half of it in CuCl (whose measured phonon we took from memory), and holes, edges of d or f bands and compounds of Pb, Bi or Po weren't tested."}, "notes": ["Spin–orbit coupling is left out. Where an edge is made of the levels of Au, other than s levels, it can change that carrier's mass severalfold, and the other values change with the mass.", "Masses are in electron masses, at the polar phonons' energy from each band edge, and α is the Fröhlich coupling. The model leaves out short-range forces, which can trap a carrier whatever its α.", "The remaining notes are on the crystal's structure and ground state.", "In our tests on compounds of Rh, Ir, Pd, Pt or Au with oxygen or a halogen, the gap in r²SCAN was typically 30 to 50% narrower than HSE06's, which may itself be too wide."], "structure": {"cell": {"a": 5.806, "c": 10.513}, "sites": [["Ca", "2a", 0, 0, 0.25], ["Au", "4e", 0, 0.5, 0], ["F", "16n", 0.1417, 0.3072, 0.1278]], "relaxed_in": "r²SCAN", "starting_structure": "a guess, made by putting other elements into another crystal's structure, and relaxing or resizing it with learned potentials"}, "values": {"electron_frohlich_coupling": 5.01, "electron_polaron_binding_meV": 230, "electron_polaron_mass_m_e": 9.1, "hole_frohlich_coupling": null, "hole_polaron_binding_meV": null, "hole_polaron_mass_m_e": null, "mean_longitudinal_polar_phonon_meV": 43}, "ground_state": {"method": "r²SCAN", "program": "dft", "energy_above_hull_meV_per_atom": 0, "magnetic_order": "none"}, "notes_on_the_results": {"notes": ["ε∞ is 2.42 and ε₀ is 4.35, and 1/ε∞ − 1/ε₀, as a mean over directions, is 0.183. The longitudinal polar modes that screen most lie between 25 and 79 meV. One mean stands for them only roughly.", "Electrons, at M: the conductivity mass is 2.1, and α uses ⟨√m⟩² = 2.2. Summed over the polar modes, α is 5.01, and with a mean phonon of 42 meV the length √(ħ/2mω) is 6.5 Å. The polaron is bound by 230 meV, and its mass is 9.1.", "Holes, at M: the conductivity mass is 3.1, and α uses ⟨√m⟩² = 2.8, over 2 bands. Summed over the polar modes, α is 5.71, and with a mean phonon of 43 meV the length √(ħ/2mω) is 5.6 Å. The polaron is bound by 271 meV, and its mass is 18. The bands' mixing, which is left out, would make the polaron heavier. The polaron's binding and mass are unsure, since so strongly coupled a carrier may well trap itself and hop, which a large polaron's model doesn't describe. None of these numbers for the holes counts as a value, since in r²SCAN another valley at Γ, or a flat stretch of the band, lies within 0.05 eV of their edge, and the model leaves that out.", "Each band within 0.12 eV of an edge is calculated out to 0.4 Å⁻¹ from it, and interpolated smoothly between the calculated directions. The conductivity mass is from the carriers' mean squared speed in those bands, by Boltzmann's weights. Their kT is set to two fifths of the phonons' energy, so that a parabolic band's current would be carried at that energy.", "For the coupling and the range of masses, a band is taken as a parabola in each direction, which understates α and the polaron's mass where it flattens further out. Where it doesn't reach the phonons' energy, the parabola is fitted where it comes nearest to that, and is rough. In the coupling, a split-off band counts by its Boltzmann factor at 300 K, or is left out if it's over 0.04 eV away and flat in some direction. A polaron's mass is the conductivity mass times the factor that Feynman's whole solution gives for the ellipsoid that best fits its band."]}, "run_times": {"this_property": ["r²SCAN DFPT Γ-point phonons, permittivity and Born charges with their ground state (22 atoms, 75 k-points, further k-points of its own for the field's response): 95 s on 16 vCPUs (Intel Xeon).", "r²SCAN single point with band energies (22 atoms, 36 k-points, bands at 49 k-points): 12 s on 16 vCPUs (Intel Xeon).", "r²SCAN single point with band energies, 3 runs (22 atoms, 36 k-points, bands at 3 k-points): 16 to 18 s each on 4 vCPUs (Intel Xeon), summing to 50 s.", "Together these used 32 vCPU-minutes."]}}